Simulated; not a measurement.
{"formula": "NdOs2", "space_group": "P6_3/mmc", "property": "plasma frequency and Fermi velocity", "method": {"name": "r²SCAN", "program": "Our DFT code and BoltzTraP2 26.3.1", "known_error": "In our tests on 28 metals, its plasma frequencies missed the measured ones by 13% in the median and were mostly too high, most of all in the magnets Fe and FeSn, at 1.7 and 2.6 times the measured."}, "notes": ["BoltzTraP2 interpolated the bands from 80 irreducible k-points. The sums over the Fermi surface are at 300 K, without spin–orbit coupling. The plasma frequency is Drude's, unscreened. All electrons are taken to have one mean free path λ, which isn't calculated. Correlations that make electrons heavier are left out.", "The remaining notes are on the crystal's structure and ground state.", "Nd is calculated as trivalent, with its 4f electrons held in the core, so their moment and levels are left out. Its PAW file is pslibrary's, regenerated with an added f projector that was set by agreement with VASP.", "The ground state's values with spin–orbit coupling are our DFT code's without it, plus the changes that VASP finds in r²SCAN, since our DFT code can't add it with our PAW files that hold 4f electrons in the core."], "caution": "The crystal's structure or ground state is in some doubt; see the notes after the results.", "values": {"plasma_frequency_eV": 3.86, "rms_fermi_velocity_1e5_m_per_s": 3.26, "resistivity_times_mean_free_path_1e-16_ohm_m2": 11.6, "lowest_plasma_frequency_eV": 3.84, "highest_plasma_frequency_eV": 3.9, "resistivity_times_mean_free_path_along_best_axis_1e-16_ohm_m2": 10.8, "resistivity_times_mean_free_path_along_worst_axis_1e-16_ohm_m2": 12.0}, "structure": {"cell": {"a": 5.327, "c": 9.146}, "sites": [["Nd", "4f", "1/3", "2/3", 0.0648], ["Os", "2a", 0, 0, 0], ["Os", "6h", 0.8305, 0.661, 0.25]], "relaxed_in": "r²SCAN", "starting_structure": "a calculated one from the Materials Project"}, "ground_state": {"method": "r²SCAN", "program": "our DFT code", "energy_above_hull_meV_per_atom": 0, "magnetic_order_without_4f_moments": "none"}, "notes_on_the_results": {"notes": ["The plasma frequency is 3.84 eV in the ab plane and 3.90 along c, with a root mean square of 3.86. On their own k-mesh, these sums have 1.01 states per eV and atom at the Fermi level.", "The resistivity times λ is 12.0 × 10⁻¹⁶ Ω m² in the ab plane and 10.8 along c, with a harmonic mean of 11.6.", "The remaining notes are on the crystal's structure and ground state.", "Learned potentials relaxed some other structures of this formula and put them higher, and DFT didn't calculate them, so one may still be lower."]}, "run_times": {"this_property": ["Our DFT code, r²SCAN single point with band energies (12 atoms, 320 k-points, bands at 36 k-points): 22 s on 4 vCPUs (AMD EPYC).", "Our DFT code, r²SCAN single point with band energies, 2 runs (12 atoms, 320 k-points): 14 s (bands at 80 k-points) and 20 s (bands at 320 k-points) on 16 vCPUs (AMD EPYC).", "BoltzTraP2, band interpolation and Boltzmann transport, 2 runs (12 atoms, 15 bands): 3 s (36 irreducible k-points) and 3 s (80 irreducible k-points) on 4 vCPUs (AMD EPYC).", "Together these used 11 vCPU-minutes."]}}